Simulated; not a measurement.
{"formula": "YbIn2P2", "space_group": "R-3m", "property": "Bader charges", "method": {"name": "r²SCAN, with Bader's analysis of the density", "program": "our DFT code", "known_error": "In our tests on over 100 crystals, our DFT code's and VASP's mean charges of an element differed by 0.01 e in the median, and by about 0.3 e at most, in perchlorates, where our DFT code's match a calculation with all the electrons."}, "notes": ["A Bader charge is not an oxidation state: in a salt it's usually smaller, and in an alloy it also counts how the atoms share the space.", "Our own script averages the atoms' charges, and gives any maximum of the density on a bond between two like atoms of a non-metal or metalloid to those atoms.", "Electrons between the atoms, as in an electride, count as an atom's unless the density has a maximum there.", "The values leave out spin–orbit coupling.", "The remaining notes are on the crystal's structure and ground state.", "r²SCAN binds trivalent Yb too weakly, by about 0.6 eV for each Yb atom beyond its usual error, and divalent YbCl₂ by 0.4, in our tests against measurement."], "caution": "The crystal's structure or ground state is in some doubt; see the notes after the results.", "values": {"mean_charges_e": {"Yb": 1.47, "In": 0.65, "P": -1.39}, "mean_basin_volumes_Å3": {"Yb": 16.2, "In": 24.7, "P": 27.9}}, "structure": {"cell": {"a": 4.044, "c": 25.73}, "sites": [["Yb", "3a", 0, 0, 0], ["In", "6c", 0, 0, 0.4457], ["P", "6c", 0, 0, 0.2674]], "relaxed_in": "r²SCAN", "starting_structure": "a calculated one from the Alexandria database"}, "ground_state": {"method": "r²SCAN", "program": "our DFT code", "energy_above_hull_meV_per_atom": 0, "magnetic_order": "none"}, "notes_on_the_results": {"notes": ["The remaining notes are on the crystal's structure and ground state.", "r²SCAN puts ytterbium's filled 4f states too high, which often closes a gap. In that functional the crystal's electrons nearly fill whole bands, so the real one may well be a semiconductor.", "Spin–orbit coupling takes the ground state's density of states at the Fermi level from 0.06 to 0.81 per eV per atom. So large a change may come from a sharp peak, and is then unreliable."]}, "run_times": {"this_property": ["Our DFT code, r²SCAN single point with Bader charges (5 atoms, 800 k-points): 30 s on 4 vCPUs (Intel Xeon)."]}}